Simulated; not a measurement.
{"formula": "Ca2MgBiN", "space_group": "P4/mmm", "property": "plasma frequency and Fermi velocity", "method": {"name": "r²SCAN", "program": "The DFT code and BoltzTraP2 26.3.1", "known_error": "In our tests on 28 metals, its plasma frequencies missed the measured ones by 13% in the median and were mostly too high, most of all in the magnets Fe and FeSn, at 1.7 and 2.6 times the measured."}, "caution": "Some of these results are doubtful; see the notes after them.", "structure": {"cell": {"a": 4.936, "c": 4.358}, "sites": [["Ca", "2e", 0, 0.5, 0.5], ["Mg", "1a", 0, 0, 0], ["Bi", "1c", 0.5, 0.5, 0], ["N", "1b", 0, 0, 0.5]], "relaxed_in": "r²SCAN", "starting_structure": "a calculated one from the Alexandria database"}, "values": {"plasma_frequency_eV": null, "rms_fermi_velocity_1e5_m_per_s": null, "resistivity_times_mean_free_path_1e-16_ohm_m2": null}, "ground_state": {"method": "r²SCAN", "program": "dft", "energy_above_hull_meV_per_atom": 43, "magnetic_order": "none"}, "notes_on_the_results": {"notes": ["BoltzTraP2 interpolated the bands from 7980 irreducible k-points. The sums over the Fermi surface are at 300 K, without spin–orbit coupling. The plasma frequency is Drude's, unscreened. All electrons are taken to have one mean free path λ, which isn't calculated. Correlations that make electrons heavier are left out. The figures below failed a check, so they are only a guide, and aren't given as values.", "The plasma frequency is 0.62 eV in the ab plane and 0.81 along c, with a root mean square of 0.69. The root-mean-square velocity is 5.52 × 10⁵ m/s. On their own k-mesh, these sums have 0.013 states per eV and atom at the Fermi level.", "The resistivity times λ is 751 × 10⁻¹⁶ Ω m² in the ab plane and 420 along c, with a harmonic mean of 594.", "With under 0.02 states per eV and atom at the Fermi level the sums are unsure, since the k-meshes may miss or misjudge such small pockets of carriers.", "The remaining notes are on the crystal's structure and ground state.", "The ground state's bands, in r²SCAN, touch or overlap only slightly, and that functional can close a real gap."]}, "run_times": {"this_property": ["r²SCAN single point with band energies, 7 runs (5 atoms, 200 k-points): from 10 s (bands at 80 k-points) to 13 s (bands at 320 k-points) on 4 vCPUs (AMD EPYC), summing to 80 s.", "r²SCAN single point with band energies, 5 runs (5 atoms, 200 k-points): from 6 s (bands at 448 k-points) to 33 s (bands at 3,990 k-points) on 16 vCPUs (AMD EPYC), summing to 1.7 min.", "BoltzTraP2, band interpolation and Boltzmann transport, 5 runs (5 atoms, 4 bands): from 4 s (80 irreducible k-points) to 97 s (2,940 irreducible k-points) on 4 vCPUs (AMD EPYC), summing to 2.1 min.", "BoltzTraP2, band interpolation and Boltzmann transport (5 atoms, 4 bands, 7,980 irreducible k-points): 4.6 min on 32 vCPUs (Intel Xeon).", "Together these used 3.1 vCPU-hours."]}}